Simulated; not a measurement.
{"formula": "BaLa2Ta2N6", "space_group": "I4/mmm", "property": "optical response and colour of a metal", "method": {"name": "r²SCAN", "program": "dft", "known_error": "In our tests on 21 metals, its reflectance near 633 nm missed the measured one by 4 percentage points in the median, but by 19 to 28 in copper, TiN and AuAl₂, and in an earlier test by 38 in VN."}, "notes": ["The spectrum is that of independent particles, without local fields or spin–orbit coupling. The free electrons' damping isn't calculated, but taken as 0.1 eV. The transitions between bands are smeared by 0.1 eV, and their lifetimes, which would smooth peaks and dips, are left out.", "A reflectance is a flat surface's at normal incidence, and the colour is that of its mirror reflection in daylight. They and ε are means over polarisations. The film is free-standing and has that mean ε, and the sunlight is AM1.5G. The sphere is far smaller than the wavelength, and a value for a range is a mean over photon energy. The dip is the lowest clear local minimum from 390 to 750 nm, and its place is only rough.", "r²SCAN misplaces the f levels of La, so the transitions from or to them are unreliable."], "caution": "Some of these results are doubtful; see the notes after them.", "values": {"unscreened_plasma_energy_of_free_electrons_eV": null, "polarisation_of_plasmon_and_onset": "none, as they are those of the mean ε", "lowest_plasmon_eV": null, "interband_onset_eV": 1.1, "reflectance_percent": {"450 nm": 28, "550 nm": 28, "633 nm": 27, "650 nm": 27}, "permittivity_at_633_nm": {"ε1": 9.1, "ε2": 2.7}, "dip_in_reflectance": {"wavelength_nm": 630, "reflectance_percent": 27}, "interband_ε2": {"0.5 eV": 0.14, "0.75 eV": 0.13, "1 eV": 0.19, "1.25 eV": 3.1, "1.5 eV": 4.0, "2 eV": 2.7, "3 eV": 4.2, "5 eV": 7.5}, "colour_CIELAB": {"L*": 60, "a*": -3, "b*": -1, "C*": 3}, "sunlight_absorbed_by_an_opaque_piece_percent": 71, "daylight_through_a_10_nm_film_percent": 63, "width_of_hyperbolic_range_eV": 0.0, "absorption_of_a_small_sphere_in_water_um2_per_um3": {"400 to 700 nm": 5.0, "700 to 1350 nm": 2.0}, "mean_interband_ε2_from_800_to_2500_nm": 1.5}, "structure": {"cell": {"a": 4.103, "c": 21.107}, "sites": [["Ba", "2a", 0, 0, 0], ["La", "4e", 0, 0, 0.1812], ["Ta", "4e", 0, 0, 0.3895], ["N", "4e", 0, 0, 0.2997], ["N", "8g", 0, 0.5, 0.0963]], "relaxed_in": "r²SCAN", "starting_structure": "a calculated one, made by putting other elements into a structure from the Materials Project or the Crystallography Open Database and relaxing it with the learned potential PET-OMat"}, "ground_state": {"method": "r²SCAN", "program": "dft", "energy_above_hull_meV_per_atom": 25, "magnetic_order": "none"}, "notes_on_the_results": {"notes": ["In this method it is a semimetal, whose few free carriers depend on how the Fermi level is smeared. Their plasma energy comes out under 0.1 eV, which is too rough to count as a value, and the plasmon gets none either.", "Up to 8 eV, the mean ε₂ of the transitions between bands has local peaks of 4.2 at 1.4 eV, 10 at 3.7 eV, 9.3 at 4.4 eV and 7.6 at 5.9 eV. It first reaches 1 at 1.10 eV.", "The absorption of a small sphere of it in water has no strong, clear peak between 0.5 and 5 eV, but rises to 39 μm² per μm³ by 5 eV. The sphere's plasmon needs ε₁ near −3.5 and a small ε₂.", "The remaining notes are on the crystal's structure and ground state.", "The ground state's bands, in r²SCAN, touch or overlap only slightly, and that functional can close a real gap."]}, "run_times": {"this_property": ["r²SCAN single point with independent-particle optics (11 atoms, 324 k-points, 93 empty bands): 6.2 min on 4 vCPUs (AMD EPYC)."]}}